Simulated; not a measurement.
{"formula": "Sr8In2P", "space_group": "C2/m", "property": "Bader charges", "method": {"name": "r²SCAN, with Bader's analysis of the density", "program": "our DFT code", "known_error": "In our tests on over 100 crystals, our DFT code's and VASP's mean charges of an element differed by 0.01 e in the median, and by about 0.3 e at most, in perchlorates, where our DFT code's match a calculation with all the electrons."}, "notes": ["Sites are numbered by element in the order of the structure's list, and are given only where an element's atoms differ by 0.05 e or more.", "A Bader charge is not an oxidation state: in a salt it's usually smaller, and in an alloy it also counts how the atoms share the space.", "Our own script averages the atoms' charges, and gives any maximum of the density on a bond between two like atoms of a non-metal or metalloid to those atoms."], "caution": "Some of these results are doubtful; see the notes after them.", "structure": {"cell": {"a": 24.734, "b": 4.523, "c": 8.822, "beta": 92.23}, "sites": [["Sr", "4i", 0.1064, 0, 0.5317], ["Sr", "4i", 0.1233, 0, 0.0131], ["Sr", "4i", 0.2652, 0, 0.2964], ["Sr", "4i", 0.4905, 0, 0.7737], ["In", "4i", 0.3397, 0, 0.6994], ["P", "2a", 0, 0, 0]], "relaxed_in": "r²SCAN", "starting_structure": "a calculated one from the Alexandria database"}, "values": {"mean_charges_e": null}, "ground_state": {"method": "r²SCAN", "program": "our DFT code", "energy_above_hull_meV_per_atom": 62, "magnetic_order": "ferromagnetic", "kind_of_order_is_decided_in_this_method": false}, "notes_on_the_results": {"notes": ["A run for this analysis departs from the ground state's: a moment differs by 2.36 μB. So one of the two isn't converged, or they are in different states. For that reason its figures, which follow, don't count as the crystal's values.", "Bader charges, in e, as each element's mean: Sr +0.88, In −2.44 and P −2.19.", "Where an element's atoms differ, their charges by site are: Sr1 +0.04, Sr2 +1.16, Sr3 +1.11 and Sr4 +1.22.", "The atoms' regions have mean volumes, in Å³, of: Sr 37.3, In 73.3 and P 47.8.", "The remaining notes are on the crystal's structure and ground state.", "The magnetic order is undecided, since a rougher run with opposed spins, which are slight within the atomic spheres, ended near or below parallel spins and wasn't followed up. DFT often gives a metal weak moments that the real one lacks, so this one's may not be real."]}, "run_times": {"this_property": ["Our DFT code, r²SCAN single point with Bader charges (11 atoms, 225 k-points, spin-polarised): 11 min on 16 vCPUs (Intel Xeon)."]}}